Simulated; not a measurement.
{"formula": "TiPd4Au5", "space_group": "P-1", "property": "electric field gradients and quadrupole couplings", "method": {"name": "r²SCAN", "program": "our DFT code", "known_error": "These runs use's own PAW data, which differ from the ground state's."}, "notes": ["The gradients are for atoms at rest. Vzz is the tensor's principal value of largest size. A coupling is the size of eQVzz/h, for the isotope's tabulated quadrupole moment Q (Stone, IAEA, INDC(NDS)-0833, 2021). A site's number counts its element's sites in the structure's order.", "Spin–orbit coupling is left out, which can move the gradients at and beside Au. In our tests it moved some heavy elements' by next to nothing, and Bi's in Bi₂Se₃ by over half."], "caution": "Some of these results are doubtful; see the notes after them.", "values": {"sites": {"Ti": {"Vzz_1e21_V_per_m2": 1.3, "asymmetry": 0.43, "isotope": "49Ti", "quadrupole_coupling_size_MHz": 7.75, "highest_NQR_line_MHz": 1.63}, "Pd1": {"Vzz_1e21_V_per_m2": 7.11, "asymmetry": 0.21, "isotope": "105Pd", "quadrupole_coupling_size_MHz": 113, "highest_NQR_line_MHz": 33.7}, "Pd2": {"Vzz_1e21_V_per_m2": 6.09, "asymmetry": 0.29, "isotope": "105Pd", "quadrupole_coupling_size_MHz": 97.1, "highest_NQR_line_MHz": 28.7}, "Au1": {"Vzz_1e21_V_per_m2": 12.6, "asymmetry": 0.58, "Vzz_axis": "towards a neighbouring Ti", "isotope": "197Au", "quadrupole_coupling_size_MHz": 166, "highest_NQR_line_MHz": 87.8}, "Au2": {"Vzz_1e21_V_per_m2": 5.7, "asymmetry": 0.75, "Vzz_axis": "along its bonds to Au and Ti", "isotope": "197Au", "quadrupole_coupling_size_MHz": 75.4, "highest_NQR_line_MHz": 41.0}, "Au3": {"Vzz_1e21_V_per_m2": 8.01, "asymmetry": 0.69, "Vzz_axis": "at 74° to its shortest bond (to Pd)", "isotope": "197Au", "quadrupole_coupling_size_MHz": 106, "highest_NQR_line_MHz": 57.0}}}, "structure": {"cell": {"a": 4.878, "b": 5.712, "c": 6.318, "alpha": 76.24, "beta": 75.33, "gamma": 75.19}, "sites": [["Ti", "1a", 0, 0, 0], ["Pd", "2i", 0.1956, 0.2876, 0.6129], ["Pd", "2i", 0.3918, 0.0986, 0.1958], ["Au", "1c", 0, 0.5, 0], ["Au", "2i", 0.2052, 0.801, 0.6034], ["Au", "2i", 0.3916, 0.6075, 0.2001]], "relaxed_in": "r²SCAN", "starting_structure": "a calculated one from the Alexandria database"}, "ground_state": {"method": "r²SCAN", "program": "our DFT code", "energy_above_hull_meV_per_atom": 36, "magnetic_order": "none"}, "notes_on_the_results": {"notes": ["By Löwdin's projections in our DFT code, Au1's d orbitals hold 9.68 electrons, and dxy + dx²−y² − (dxz + dyz)/2 − dz² is +0.07, with z along the axis of Vzz; Au2's d orbitals hold 9.71 electrons, and dxy + dx²−y² − (dxz + dyz)/2 − dz² is +0.05, with z along the axis of Vzz; Au3's d orbitals hold 9.72 electrons, and dxy + dx²−y² − (dxz + dyz)/2 − dz² is +0.04, with z along the axis of Vzz. These counts move charge from anions to cations, so they compare only between sites with like neighbours, and to about 0.03 electron. A positive imbalance makes Vzz more positive, but uneven p orbitals, which aren't counted, often outweigh it.", "The gradient at Pd1 and Pd2 is what is left of large parts that cancel. In our repeats of gradients over 0.3 × 10²¹ V/m² that passed our other checks, our DFT code's and VASP's sizes differed by over a quarter at 3 of 36 sites of Pd.", "The gradient at Au1, Au2 and Au3 is less sure than the known error says. Those of linear gold(I) were 11 to 38% too small, and those of square-planar gold(III) up to 1.9 mm/s off, most of all where the measured one is near zero.", "At Ti, Pd1 and Pd2, a coarser mesh of k-points may change the gradient by up to a quarter, or by 0.04 × 10²¹ V/m² where it is small."]}, "run_times": {"this_property": ["Our DFT code, r²SCAN single point with electric field gradients (10 atoms, 2,431 k-points): 2.5 min on 16 vCPUs (Intel Xeon).", "Our DFT code, r²SCAN single point with electric field gradients on a coarser k-mesh as a check (10 atoms, 1,170 k-points): 73 s on 16 vCPUs (Intel Xeon).", "Our DFT code, r²SCAN single point (10 atoms, 560 k-points): 40 s on 16 vCPUs (AMD EPYC).", "Together these used 70 vCPU-minutes."]}}